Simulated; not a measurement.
{"formula": "La2CoRhO6", "space_group": "C2/m", "property": "band gap", "method": {"name": "HSE06, without phonons or spin–orbit coupling", "program": "dft", "known_error": "In our tests on 44 magnetic insulators of 3d metals, HSE06 missed the measured gap, mostly an edge of absorption, by 0.7 eV on average, and was usually too wide."}, "notes": ["The least direct gap is taken within one spin.", "HSE06's band edges were sought on its k-mesh, at points where the ground state's bands lie at or near their edges, and where its own levels pointed to a narrower gap. So a place that symmetry doesn't fix is usually taken from those bands, and is only rough.", "An atomic sphere holds only a third to three quarters of a 4d or 5d ion's spin.", "Coordinates of k are in the reciprocal axes of the conventional cell.", "The remaining notes are on the crystal's structure and ground state.", "r²SCAN+U can choose the wrong magnetic order, or give one to a crystal that really has none.", "With a U, an order of the d orbitals can distort a crystal far more than it really does."], "caution": "Some of these results are doubtful; see the notes after them.", "structure": {"cell": {"a": 9.662, "b": 5.517, "c": 5.629, "beta": 124.7}, "sites": [["La", "4i", 0.2484, 0, 0.7396], ["Co", "2a", 0, 0, 0], ["Rh", "2d", 0, 0.5, 0.5], ["O", "4i", 0.2513, 0, 0.1607], ["O", "8j", 0.0515, 0.2513, 0.308]], "relaxed_in": "r²SCAN+U (U = 2.3 eV on Co)", "starting_structure": "a calculated one from the Alexandria database"}, "values": {"band_gap_eV": 0.95, "gap_type": "indirect", "valence_top_at": "near k = (0.8, 0.4, −0.4)", "conduction_bottom_at": "zone-boundary point k = (1, 0, −0.5)", "least_direct_gap_eV": 1.08, "least_direct_gap_at": "zone-boundary point k = (1, 0, −0.5)", "sizes_of_the_largest_moments_within_atomic_spheres_μB": {"Co": 2.62, "Rh": 0.62}}, "ground_state": {"method": "r²SCAN+U", "program": "dft", "energy_above_hull_meV_per_atom": 10, "band_gap_eV": 0.0, "magnetic_order": "ferromagnetic", "kind_of_order_is_decided_in_this_method": false}, "notes_on_the_results": {"notes": ["Both edges belong to the minority spin.", "HSE06's state is the lower of two that were found with the d or f orbitals filled differently, by 12 meV per atom.", "HSE06 can hold up moments and open a false gap in a compound of a 4d or 5d metal that is really a metal, as many ruthenates and molybdates are.", "The structure was relaxed as a metal's, since r²SCAN+U leaves it no gap.", "The remaining notes are on the crystal's structure and ground state.", "The crystal's relaxation began in space group R-3 with 10 atoms in the primitive cell, and didn't keep that symmetry.", "The crystal lies 10 meV per atom above another structure of this formula, one built by analogy with a form of Nd₂NiCoO₆, in space group P2_1/c.", "The magnetic order is undecided, since the lowest states are too close to rank with confidence.", "The crystal comes out as a metal with its U, which suits insulators: a U favours moments, and an order of charges or orbitals that would open a gap can be missed.", "The ground state leaves out spin–orbit coupling, which is strong on Rh, and can change or remove the moments, and with them the order and any gap."]}, "run_times": {"this_property": ["HSE06 single point with band energies, 3 runs (10 atoms, 5×5×5 k-mesh, spin-polarised): from 72 s (bands at 7 k-points) to 2.0 min (bands at 13 k-points) on 16 vCPUs (Intel Xeon), summing to 5.0 min.", "PBEsol+U single point, 2 runs (10 atoms, 3×3×3 k-mesh, spin-polarised): 10 to 11 s each on 4 vCPUs (Intel Xeon).", "PBEsol+U search for the lowest filling of the orbitals (10 atoms, 3×3×3 k-mesh, spin-polarised, light settings): 2.4 min on 4 vCPUs (Intel Xeon).", "Together these used 90 vCPU-minutes."]}}